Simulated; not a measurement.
{"film": "amorphous In–Ga–Zn oxide (In:Ga:Zn = 2:1:3)", "defect": "one added F", "series": "Added F atoms in amorphous In–Ga–Zn oxide (In:Ga:Zn = 2:1:3), from site to site", "method": "Plane-wave PAW DFT in our DFT code, at the one k-point (¼, ¼, ¼) and at the film's own fixed lattice. r²SCAN found the structures, with the middle of a smooth cutoff at 330 eV in the searches and then at 540 eV. HSE06, DD-PBE0 and HISS are single points at those structures, at 510 eV. DD-PBE0 has 1/ε∞ = 0.26 of exact exchange, by the film's calculated ε∞, and HISS is a double range-separated hybrid. An even number of electrons was relaxed without spin, and then tested for a lower magnetic state in r²SCAN, but not in the hybrids. \"HSE06, relaxed\" is no single point, but has each structure converged again in HSE06. At each charge DFT relaxed starting structures about the site. Where a first round of those gave a form of the wanted sort, with an even number of electrons, a learned potential proposed more. The lowest form of that sort was taken, which needn't be the lowest in the cell. Where hops were searched, it then settled, step by step, into any lower minimum that it reaches with its charge kept, either over less than 0.2 eV or, if that minimum is no hop away, by a way no higher than its lowest hop. The film wasn't annealed about it. Only the ion F⁻ was searched, between the film's atoms or in the place of an O that it pushes out. The first starts lay within about 3.5 Å of the chosen O, and were followed wherever they relaxed to. A formation energy has the Fermi level at the same method's conduction edge, counts F from ½F₂ at rest, and has Kumagai and Oba's correction for a charge's images. The edges are from a 2×2×2 mesh through Γ. Electrons that spread over more than a quarter of the atoms are the band's, and give no value. Atoms' charges and spins, lengths and harmonic wavenumbers are r²SCAN's, the last with all but the defect's own atoms held. A free energy adds the ideal gases, those atoms' modes and an O₂'s spin states, less the chosen O's three modes for each O of the film that those atoms include or replace, and no other change in the film's vibrations or edges. To see whether the glass itself had relaxed, each of r²SCAN's forms was undone and relaxed, which can miss a gain. A form one hop away wasn't, and may include one. It's the end of a hop that was recorded, and others may end lower. In, Ga and Zn count as bonded to O, F or N within 2.65, 2.35 and 2.5 Å, and to Cl within 0.35 more. Two anions are bonded within 2.1 Å, or 2.3 with Cl. A metal's count of O leaves out an added O₂. Its bond to O is broken or made if it passes that length by 0.15 Å on both sides. Coordinates are in Å from the middle of the defect's anions, or from the O that has most of a lone hole, as are a form's distances to the chosen site and to other forms. The film's change leaves out any atom that is added or taken out, with its bonds.", "film's_making": "The film is modelled by 7 cubic, periodic and stoichiometric cells of 162 atoms, with no surface and no hydrogen of their own. A learned potential cooled each from a melt, at 10 K/ps from 1,900 to 700 K, at no pressure. 3 more of this film's cells were dropped for beginning to crystallise. r²SCAN relaxed the cells to zero pressure, though a cube keeps a shear stress of about 1 GPa, and aged them: it put a vacancy (neutral, and +2) or a proton at each O, or a hydride beside each metal atom, relaxed, undid that and relaxed again, and kept any form that was over 0.04 eV lower with no O–O or metal–metal bond. A wider search can still find lower ones. A sputtered or ALD film isn't made so, and its structure may differ.", "known_errors": "At 30 sites of ten such defects in three compositions, r²SCAN's search was repeated with up to twice the starts and other random shakes. Of their 55 forms, 51 kept their energy within 0.05 eV. The other four differed by 0.3 to 0.5 eV (20 to 35% of r²SCAN's mean gap), two each way, so a search can miss a lower form. In cells four times as large, relaxed again in r²SCAN at the lower cutoff and with no new search, 55 formation energies moved by 0.13 eV, and 39 levels by 0.12 (root mean squares; both about 9% of that gap). Those of charged added O, of two holes and of two trapped electrons moved by up to 0.5. At the same structures, 16 r²SCAN levels differed in VASP by 0.04 eV, and 47 formation energies by 0.08 (root mean squares; 3 and 6% of that gap).", "lab_check": "No energy or level of this defect in an amorphous film was compared with a measurement, so those and their trends with composition are unchecked. In crystals, the enthalpies of making ZnF₂ and GaF₃ from their metals' oxides and F₂, with O₂ given off, were compared with measured ones, at 298 K and with r²SCAN's harmonic modes. HSE06's were 2.5% off (0.05 eV for each F; a root mean square), within our bar of 0.2 eV, r²SCAN's and DD-PBE0's 3%, and HISS's 6%. HSE06's gap of amorphous InGaZnO₄ is 21% under measured ones, and DD-PBE0's and HISS's are 8 to 9% over.", "cell": {"atoms": "In24 Ga12 Zn36 O90", "side_Å": 12.56, "film's_density_g/cm³": 6.06}, "site": "cell 6, site 119, an O that was chosen at random, apart from its cell's others", "cell's_gap_eV": {"r²SCAN": 1.0, "HSE06": 2.11, "DD-PBE0": 2.89, "HISS": 3.0, "HSE06, relaxed": 2.18}, "calculated_static_permittivity_in_the_correction": 14.4, "charges": [{"charge": "−1", "starting_structures": "45", "it_is": "a fluoride ion", "its_anions": [{"atom": "F", "its_metals_(and_how_many_O_each_has)": "Zn at 1.99 Å (3 O), Zn at 2.00 Å (4 O), Zn at 2.34 Å (4 O), Zn at 2.36 Å (5 O)", "Bader_charge_e": -0.8}], "from_the_chosen_site_Å": 3.02, "film's_change": {"furthest_move": "O by 1.28 Å", "move_over_0.5_Å": "3 O, 3 Zn and 1 In", "bonds_broken": "3 In–O and 3 Zn–O", "bonds_made": "2 In–O, 1 Ga–O and 1 Zn–O"}, "atoms_within_3.5_Å_xyz": "F 0.00 0.00 0.00; Zn -1.93 0.20 0.42; Zn 0.45 1.49 -1.26; Zn 0.30 -0.87 2.16; Zn 1.53 -1.68 -0.63; O 1.48 0.00 -2.18; O 0.60 -2.44 0.99; O 1.52 2.35 0.25; O -1.61 -0.58 2.27; O 0.83 0.99 2.54; O -1.58 1.88 -1.54; O -0.09 -2.37 -1.71; O 2.80 -0.76 0.69; O -2.56 -1.50 -0.36; Zn 0.00 2.66 1.49; O -1.92 1.96 1.38; In 2.68 1.15 1.53; In -1.20 -3.12 0.22", "its_own_atoms'_wavenumbers_cm⁻¹": [397, 317, 203], "formation_energy_eV": {"r²SCAN": -2.81, "HSE06": -2.73, "DD-PBE0": -3.1, "HISS": -3.39, "HSE06, relaxed": -2.75}, "of_which_the_images'_correction_in_r²SCAN_eV": 0.08, "to_add_for_a_free_energy_eV": {"against": "1 bar of F₂"}}], "notes": ["At charge −1, the film doesn't go back once the defect is undone, but in r²SCAN stays 0.18 eV over where it began."], "note_on_the_runs": "A run of rough relaxations has up to four, with the time of all and the steps of the longest.", "run_times": ["rough r²SCAN relaxations of a search, in our DFT code, 13 runs (162 to 163 atoms): 176 to 2,095 s each on 4 vCPUs (AMD EPYC, Intel Xeon).", "relaxations with a learned potential, and not DFT (163 atoms): 6 s on one shared H100.", "r²SCAN relaxation and single point, in our DFT code, 3 runs (162 to 163 atoms): 141 to 375 s each on 8 vCPUs (AMD EPYC, Intel Xeon).", "single points in HSE06, DD-PBE0, HISS, with the search for lower states, in our DFT code (163 atoms): 45 s on one H100.", "HSE06 relaxation and single point, in our DFT code (163 atoms): 25 s on one H100.", "r²SCAN force constants by finite differences, in our DFT code, 2 runs (162 to 163 atoms): 211 to 345 s each on 8 vCPUs (AMD EPYC, Intel Xeon).", "the molecule F₂ in each method, with its modes, in our DFT code (2 atoms): 148 s on 8 vCPUs (AMD EPYC).", "rough r²SCAN relaxations of a search, in our DFT code (162 atoms): 36 s on 8 vCPUs (AMD EPYC).", "single points in HSE06, DD-PBE0, HISS, with the search for lower states, in our DFT code (162 atoms): 43 s on one H200.", "HSE06 relaxation and single point, in our DFT code (162 atoms): 19 s on one H200.", "single points in r²SCAN, HSE06, DD-PBE0, HISS, with the search for lower states, in our DFT code (162 atoms): 98 s on one H200.", "single points in HSE06, with the search for lower states, in our DFT code (162 atoms): 36 s on one H200."]}